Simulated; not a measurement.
{"formula": "SrPd2Cu3", "space_group": "P6/mmm", "property": "surface energy and work function", "of": {"face": "(1 0 -1 1)", "terminations": ["Cu, with Pd at 0.51 Å beneath it as cut", "Pd, with SrCu2 at 1.03 Å beneath it as cut"]}, "method": {"name": "r²SCAN on a slab", "program": "dft", "known_error": "In our r²SCAN tests, work functions were 0.2 eV too low on average and up to 0.7 (37 faces of 16 crystals), and five elements' mean surface energies within 21% of measurement; compounds' are untested."}, "notes": ["The surface stress is rough: in our test on one face of a metal, it went from 0.8 to 1.9 N/m with the mesh and the thickness.", "The slab's two sides differ, so its energy and stress are their means, and any pair of numbers is in the order of the terminations.", "The slab is bare and stoichiometric. A learned potential (PET-OMat) chose its cut and starting positions, from which r²SCAN relaxed it, with its middle held. A reconstruction may have been missed, and no other thickness was tried."], "values": {"mean_surface_energy_J_per_m2": 1.34, "work_function_eV": [4.08, 3.56], "mean_tensile_surface_stress_averaged_over_directions_N_per_m": 1.0, "outer_atoms_move_out_from_slab_middle_A": [{"Cu": -0.18}, {"Pd": -0.16}]}, "structure": {"cell": {"a": 5.256, "c": 4.203}, "sites": [["Sr", "1a", 0, 0, 0], ["Pd", "2c", "1/3", "2/3", 0], ["Cu", "3g", 0.5, 0, 0.5]], "relaxed_in": "r²SCAN", "starting_structure": "a calculated one from the Open Quantum Materials Database", "slab": {"atoms": 30, "thickness_A": 15.4, "surface_cell": {"a": 5.26, "b": 6.73, "gamma": 67.0}}}, "ground_state": {"method": "r²SCAN", "program": "dft", "energy_above_hull_meV_per_atom": 28, "magnetic_order": "none"}, "notes_on_the_results": {"notes": ["The cut breaks 18.4 Pd–Cu (2.59 Å), 18.4 Sr–Cu (3.36 Å), 6.1 Cu–Cu (2.63 Å), 6.1 Pd–Pd (3.03 Å) and 6.1 Sr–Pd (3.03 Å) bonds per nm², for the two new faces together.", "Another cut of this face gives 1.34 J/m², as the mean of its two sides.", "Another cut of this face gives 1.34 J/m²."]}, "run_times": {"this_property": ["The learned potential PET-OMat, first guess at the structure, which DFT may not use (6 atoms): 9 s on 4 vCPUs (AMD EPYC).", "The learned potential PET-OMat, screening and relaxations of candidate slabs, 4 runs (at most 112 atoms): from 45 s (1 face) to 2.4 min (12 faces) on 16 vCPUs, summing to 4.8 min.", "r²SCAN relaxation in a fixed cell, 6 runs (cell with vacuum): from 13 s (24 atoms, 49 k-points, 4 steps) to 2.6 min (60 atoms, 24 k-points, 4 steps) on 16 vCPUs, summing to 7.3 min.", "r²SCAN single point, 8 runs: from 20 s (18 atoms, 143 k-points, cell with vacuum) to 3.0 min (60 atoms, 54 k-points, cell with vacuum) on 16 vCPUs (AMD EPYC), summing to 9.4 min.", "r²SCAN single point, 3 runs (6 atoms): from 16 s (1,936 k-points) to 57 s (2,541 k-points) on 4 vCPUs (AMD EPYC), summing to 2.0 min.", "Together these used 5.9 vCPU-hours.", "These runs were for 6 cuts of its faces together."]}}